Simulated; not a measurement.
{"formula": "Ba8PtAu2Zn", "space_group": "P2/m", "property": "magnetic ground state among collinear orders", "method": {"name": "r²SCAN", "program": "dft", "known_error": "On metals with no moment on V to Ni or in an f shell in our tests, it told rightly whether a magnet has a net moment or is an antiferromagnet in 4 of 7, gave moments to 7 of 18 that have no magnetic order, and made weak magnets' moments several times too large. Its competing phases and elements may have used any of our builds. Put on one zero, their energies agreed within 0.13 meV per atom in nine of ten, but about one magnetic run in fifty ended in another state."}, "notes": ["The moments are spins alone, and a site's is that within a sphere whose radius is about 0.4 of its atom's shortest bond.", "The values with spin–orbit coupling rest on a further run, with no atom moved and the spins started along c. All the others leave it out.", "The polarisation is averaged over about 0.1 eV."], "caution": "Some of these results are doubtful; see the notes after them.", "structure": {"cell": {"a": 7.697, "b": 9.738, "c": 7.828, "beta": 90.6}, "sites": [["Ba", "2m", 0.2791, 0, 0.6969], ["Ba", "2n", 0.2909, 0.5, 0.6835], ["Ba", "4o", 0.2089, 0.2327, 0.1861], ["Pt", "1a", 0, 0, 0], ["Au", "2l", 0.5, 0.2467, 0.5], ["Zn", "1b", 0, 0.5, 0]], "relaxed_in": "r²SCAN", "starting_structure": "a calculated one from the Alexandria database"}, "values": {"magnetic_order": "ferromagnetic", "kind_of_order_is_decided_in_this_method": false, "net_moment_μB_per_formula_unit": 0.28, "magnetisation_T": 0.006, "site_moments_μB": {"Zn": 0.12}, "spin_polarisation_at_fermi_level_percent": 4, "with_spin_orbit": {"sizes_of_spin_moments_μB": {"Zn": 0.16}, "net_spin_moment_μB_per_formula_unit": 0.32}, "without_it_on_the_same_k_points": {"sizes_of_spin_moments_μB": {"Zn": 0.17}, "net_spin_moment_μB_per_formula_unit": 0.21}, "list_of_orders": [{"order": "parallel spins", "energy_meV_per_magnetic_atom": 0}, {"order": "no moments", "energy_meV_per_magnetic_atom": 10.0}]}, "ground_state": {"method": "r²SCAN", "program": "dft", "energy_above_hull_meV_per_atom": 31}, "notes_on_the_results": {"notes": ["By their coarse meshes of k-points, the list's energies can be several meV off.", "The magnetic order is undecided, since no order with opposed spins was tried. The values are for parallel spins. DFT often gives a metal weak moments that the real one lacks, so this one's may not be real.", "This is the lowest state found from two collinear starts. The list's distances and energies, per Zn, are from rougher runs with fewer k-points, on the structure relaxed from parallel spins. With the full k-points, and relaxed only where that promised a gain, the best other state lies 6.0 meV per Zn higher."]}}